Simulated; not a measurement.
{"formula": "NaUVO6", "space_group": "P2_1/c", "property": "orbital make-up of the electronic states", "method": {"name": "r²SCAN, with Löwdin's projections of the states", "program": "our DFT code", "known_error": "In our tests on 61 crystals, our DFT code and VASP agreed within 0.05 eV on a centre and 1 point on a share nine times in ten, but another choice of orbitals often changes a share by 10 to 60% of itself, and typically moves a centre by 0.1 eV, or by 0.3 for an early metal's d and 0.7 for a metal's p."}, "notes": ["Our DFT code projects the states on free atoms' orbitals, made orthogonal by Löwdin's method, and our own script averages over energy, so counts and shares are approximate.", "A shell's centre is the mean energy of the middle 80% of its filled states, over all its element's atoms, and its marks are the means around their 10% and 90% points. Its count includes its share of the bonds, so a formally empty shell has one too.", "What a shell has below the lowest energy that is counted, as in the 2s bands of N, O and F, is left out, so its count can be short.", "Energies are from the valence-band top, and states are counted down to −12 eV. A shell may have gaps between its marks, so its centre is a mean and needn't be a level. Weight in a distant band can pull a mark far out, and the centre too.", "In reality the 5f states of U are much changed by spin–orbit coupling and by correlation, which are left out, so their figures are only a rough guide.", "The shares of the highest filled and the lowest empty state are means over any states that are degenerate with them. Those within 0.3 eV can differ, since a flatter band nearby can outweigh that state.", "The rest of the states lies in shells that aren't named, such as most elements' outer s, or in no orbital, as between the atoms. Most metals' empty p shells aren't projected on, so their neighbours' counts and shares take in part of that weight.", "The d shell of U is wide enough to take in part of the neighbours' states, so its weight in the filled states can be too high.", "The remaining notes are on the crystal's structure and ground state.", "Where empty 5f levels set the gap, that in r²SCAN can be far narrower than a hybrid functional's, and we haven't tested it against measurement.", "With spin–orbit coupling a gap in r²SCAN is usually too narrow, so it needn't be nearer the real one than the gap without."], "caution": "The crystal's structure or ground state is in some doubt; see the notes after the results.", "values": {"filled_shells": {"U 6d": {"electrons_per_atom": 1.7, "centre_eV": -3.38, "lower_mark_eV": -4.4, "upper_mark_eV": -2.1}, "U 5f": {"electrons_per_atom": 2.6, "centre_eV": -1.8, "lower_mark_eV": -3.4, "upper_mark_eV": -0.4}, "V 3d": {"electrons_per_atom": 2.9, "centre_eV": -3.38, "lower_mark_eV": -4.4, "upper_mark_eV": -1.9}, "O 2p": {"electrons_per_atom": 4.6, "centre_eV": -2.35, "lower_mark_eV": -4.1, "upper_mark_eV": -0.7}}, "shares_within_0.3_eV_of_the_valence_band_top_percent": {"O 2p": 70, "U 5f": 21, "V 3d": 1, "the rest": 8}, "shares_within_0.3_eV_of_the_conduction_band_bottom_percent": {"U 5f": 80, "V 3d": 14, "O 2p": 5, "the rest": 1}, "shares_of_the_highest_filled_state_percent": {"O 2p": 75, "U 5f": 18, "V 3d": 1, "the rest": 6}, "shares_of_the_lowest_empty_state_percent": {"U 5f": 55, "V 3d": 33, "O 2p": 9, "U 6d": 1, "the rest": 2}}, "structure": {"cell": {"a": 6.072, "b": 8.306, "c": 10.412, "beta": 98.09}, "sites": [["Na", "4e", 0.0246, 0.2068, 0.3144], ["U", "4e", 0.4878, 0.0197, 0.1835], ["V", "4e", 0.3679, 0.6492, 0.9581], ["O", "4e", 0.1172, 0.6403, 0.988], ["O", "4e", 0.2025, 0.0829, 0.149], ["O", "4e", 0.2254, 0.0446, 0.7761], ["O", "4e", 0.37, 0.7107, 0.7888], ["O", "4e", 0.4408, 0.0629, 0.3978], ["O", "4e", 0.4582, 0.6531, 0.5083]], "relaxed_in": "r²SCAN", "starting_structure": "a calculated one from the Materials Project"}, "ground_state": {"method": "r²SCAN", "program": "our DFT code", "energy_above_hull_meV_per_atom": 0, "magnetic_order": "none"}, "notes_on_the_results": {"notes": ["The remaining notes are on the crystal's structure and ground state.", "The ground state's band edges weren't searched for again with spin–orbit coupling, so its gap with that may be too wide."]}, "run_times": {"this_property": ["Our DFT code, r²SCAN single point with density of states (36 atoms, 36 k-points, 378-point k-mesh for the density of states): 2.0 min on 16 vCPUs (AMD EPYC)."]}}